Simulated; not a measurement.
{"property": "binding of a point defect to a dislocation", "host": "InP", "host_structure": "zinc-blende", "dislocation": "perfect 60° dislocation", "burgers_vector": "1/2⟨110⟩, 4.18 Å long", "line": "⟨110⟩", "glide_plane": "{111}", "core": "P core", "form": "glide set, with a 5/7 ring and a single period (rings as seen along the line)", "defect": "S in place of P", "series": ["Substitutes for P, and its vacancy, at the perfect 60° dislocation (P core) in InP, by defect", "S in place of P at the dislocations of InP, by dislocation"], "definition": "The defect's energy in the perfect crystal less that at its best place found at the core, each over the same cell without it, so that a positive value means attraction. The defect is defined by the atoms added and removed, and may take any shape. The main value has the Fermi level 63% of the way up each method's own gap, which is about as near to the middle as the clean cores stay neutral in HSE06, and on each side the charge that HSE06 makes stable there, among those found. The cores' own bands keep their filling.", "cell": "A periodic cell of 576 atoms, 16.7 Å long along the line, has two straight dislocations of opposite sign. Each lies 20 Å from the nearest other, and the cell was strained to cancel its mean stress, except along the line. They were begun undissociated, and the cell is too small for widely split partials. The two cores are chemically unlike, and can carry opposite charges, which shifts each one's electrostatic potential. One dislocation takes the defect.", "method": "Plane-wave PAW DFT in our DFT code, at 0 K, with no vibrations or spin–orbit coupling. Every run has a cutoff of 330 eV (the middle of its fade, and below the program's default for many elements) and Gaussian smearing of 0.01 eV. r²SCAN relaxed the structures, at its own lattice. The values in HSE06 and a dielectric-dependent r²SCAN hybrid (10.3% exact exchange, which is 1/ε∞ in r²SCAN) are single points on those. Each supercell's energy follows our DFT code's search for lower electronic states, magnetic ones included. The reference is a perfect supercell of 576 atoms with the same length along the line. Forces are under 0.02 eV/Å, at the k-point (¼, ¼, ¼). Charged cells have Kumagai and Oba's correction, with r²SCAN's static permittivity (a mean of 12.7), and the two cells are aligned by the potential at the atoms farthest from the cores. A charge counts only where our own test finds its carriers bound to the defect, and not spread through the cell or along a core. A carrier that only a hybrid's own relaxation would trap is missed.", "search": "At the core the learned potential PET-MAD made 57 relaxations, from unlike sites and from random leaps. At each charge of the main search another learned potential relaxed 37 starts. DFT relaxed 21 structures: the lowest of those and some sites picked for their strain or bonding, and at other charges its own lowest and some with a bond opened. The perfect crystal was searched likewise, with 4 in DFT.", "known_errors": "This kind of calculation missed its small check against measurements. In Si, r²SCAN binds neutral O 44% and neutral B 90% more strongly than measured, and neutral Au 53% more weakly, though measurements average over sites. A weaker check of sites, mostly against images of nitride alloys, passed with 9 of 10: in eight cases in GaN, AlN and diamond (four from one experiment) r²SCAN puts the solute on the observed side of the core, as its size alone would, and in GaN it picks the dislocation that gathers more Al, but not the one that gathers more Mg. Binding energies in other hosts, and the charge levels, are unchecked. In 15 repeats, a cell with 1.8 times the atoms changed r²SCAN's binding by 0.025 eV (3%) on average, and by up to 0.08 eV (20%) for a charged dopant in GaAs. In 5, a longer line changed it by 0.016 eV (1%) on average. In 29 random cases, two searches from different seeds, one twice as wide and neither with exchanges of atoms, gave main values within 0.05 eV in 25. For a vacancy and an interstitial in SiC they differed by 0.6 and 0.7 eV (19 and 66%). In 6 cases the energy at some charge differed by over 0.1 eV, so the other charges and the levels are less sure. On 67 bindings in 14 semiconductors, r²SCAN in VASP differed by 0.024 eV (2%) on average, and at most by 0.18 eV (43%), for Cu in InP. That leaves out five in which VASP ended in another spin state, and those in which it gave no value. In 58 tests of r²SCAN, PBEsol and RPBE on small cells, these settings gave forces within 0.5% of those at 600 eV with the default cores.", "doubts": ["A charged defect's binding here includes the electrostatic potential of a charged line, which depends on the distance to the other core, and in a real crystal on its screening."], "charge": {"at_the_core": 1, "in_the_perfect_crystal": 1}, "binding_energy_eV": {"r²SCAN": 0.48, "HSE06": 0.49, "dielectric-dependent r²SCAN hybrid": 0.49}, "agreement": "All find attraction. They span 0.01 eV, or 2% of their mean size.", "second_code": {"about": "r²SCAN single points on the same structures and k-points, in VASP at 520 eV with its own PAW files and from the same starting moments, with the charge +1 on both sides.", "binding_eV": {"VASP": 0.46, "our DFT code": 0.48}}, "by_charge": {"+3": {"r²SCAN at the core": "3 In at 2.54–2.55 Å, 0.0 μB, but not stable while the clean core is neutral, so the core itself may hold these carriers", "r²SCAN in the perfect crystal": "not calculated"}, "+2": {"r²SCAN at the core": "3 In at 2.54–2.55 Å, 1.0 μB, but not stable while the clean core is neutral, so the core itself may hold these carriers", "r²SCAN in the perfect crystal": "not calculated"}, "+1": {"r²SCAN at the core": "4 In at 2.56–2.65 Å, 0.0 μB", "r²SCAN in the perfect crystal": "4 In at 2.65 Å, 0.0 μB", "binding_eV": {"r²SCAN": 0.48, "HSE06": 0.49}}, "0": {"r²SCAN at the core": "leaves electrons in a band", "r²SCAN in the perfect crystal": "leaves electrons in a band"}, "−1": {"r²SCAN at the core": "leaves electrons in a band", "r²SCAN in the perfect crystal": "leaves electrons in a band"}}, "charge_levels": {"about": "Transitions between the charges that count, in eV above the perfect crystal's valence edge, so with no shallow, hydrogen-like ones. HSE06 has only the charges that r²SCAN makes stable in or near its gap, at the core or in the crystal. The core's are given only within the window in which the clean core stays neutral, as judged by the clean array's bands and by opening or forming a bond to trap two carriers, with like trials of one.", "r²SCAN": {"crystal's_gap": 1.03, "in_the_perfect_crystal": "none found", "window": [0.53, 0.89], "at_the_core": "none found", "binding_eV_with_the_Fermi_level_at_the_window's_ends": [0.48, 0.48]}, "HSE06": {"crystal's_gap": 1.36, "in_the_perfect_crystal": "none found", "window": [0.81, 1.2], "at_the_core": "none found", "binding_eV_with_the_Fermi_level_at_the_window's_ends": [0.49, 0.49]}}, "by_place": {"about": "r²SCAN's binding at each unlike place that it relaxed, with the charge +1 there and in the perfect crystal.", "columns": ["x from the core's middle (Å)", "y", "the clean site's volume (% over the crystal's)", "nearest atoms", "binding (eV)"], "rows": [[-0.7, -3.4, -7.0, "4 In at 2.56–2.65 Å", 0.48], [-4.6, 0.1, 0.0, "3 In at 2.54–2.56 Å", 0.41], [4.6, 0.0, -1.2, "3 In at 2.54–2.58 Å", 0.39], [2.8, -3.3, -5.2, "4 In at 2.57–2.69 Å", 0.37], [1.0, -0.1, 1.0, "1 P + 2 In at 2.16–2.61 Å", 0.22], [11.0, 10.5, -0.1, "4 In at 2.65–2.66 Å", -0.02, "between the dislocations"], [-1.3, 3.6, 6.7, "4 In at 2.64–2.96 Å", -0.03], [-4.6, 0.1, 0.0, "3 In at 2.55–2.56 Å", -0.06], [-1.0, -0.1, -9.4, "1 P + 3 In at 2.22–2.72 Å", -0.26]]}, "structures_in_r²SCAN": {"about": "Of the main states. Atoms are given in Å from the guest, with z along the line, and at the core y normal to {111}. The crystal's nearest neighbours are 2.56 Å apart. A Löwdin charge depends on its basis, and suits only a comparison of the two places.", "clean_core": {"period_ang": 4.18, "in_8.35_ang_of_line": {"rings_of_3_4_5_or_7_atoms": {"5": 2, "7": 6}, "atoms_without_their_four_usual_neighbours": {"P bonded to 2 In and 1 P": 2, "P bonded to 3 In and 1 P": 2}}, "shortest_and_longest_bonds_ang": {"In–P": [2.49, 2.72], "P–P": [2.21, 2.21]}, "least_and_greatest_bond_angle_deg": [83, 136]}, "at_the_core": {"ang_from_the_core's_middle": 3.5, "side": "the extra half-plane's (compressed)", "clean_site's_Voronoi_volume_percent_over_the_crystal's": -7.0, "clean_site's_neighbours": {"In": 4}, "electron's_potential_energy_at_the_clean_site_over_the_far_atoms'_eV": 0.48, "nearest_atoms": "4 In at 2.56–2.65 Å", "ang_off_its_site": 0.02, "host_atoms_that_moved_over_0.3_bonds": 0, "Lowdin_charge_e": -0.27, "moment_added_to_the_cell_muB": 0.0, "charge_correction_eV": 0.06, "atoms": ["S 0.00 0.00 0.00", "In -1.03 0.98 -2.13", "In 0.04 -2.56 -0.18", "In 2.34 1.07 -0.38", "In -1.07 1.01 2.21", "P -0.27 3.38 -1.70", "P 3.40 0.15 1.70", "P 1.62 3.48 -0.56", "P -3.40 0.21 -1.97", "P 1.23 -3.25 1.90", "P -2.38 -3.19 -0.05", "P -3.43 0.21 2.17", "P 1.23 -3.26 -2.29", "P 0.03 -0.01 4.18", "P 0.04 -0.01 -4.19", "P -0.25 3.41 2.45", "P 3.42 0.15 -2.48", "In 2.28 1.05 3.83"]}, "in_the_perfect_crystal": {"nearest_atoms": "4 In at 2.65 Å", "ang_off_its_site": 0.0, "host_atoms_that_moved_over_0.3_bonds": 0, "Lowdin_charge_e": -0.28, "moment_added_to_the_cell_muB": 0.0, "charge_correction_eV": 0.06, "atoms": ["S 0.00 0.00 0.00", "In 2.50 0.88 0.00", "In -1.25 0.88 2.17", "In 0.00 -2.65 0.00", "In -1.25 0.88 -2.17", "P -1.20 3.42 -2.07", "P -3.62 -0.01 2.08", "P -1.20 3.42 2.08", "P -3.62 -0.01 -2.08", "P 1.21 -3.40 -2.10", "P 3.61 -0.01 -2.10", "P 2.40 3.42 0.00", "P -2.42 -3.40 0.00", "P 3.61 -0.01 2.10", "P 1.21 -3.40 2.10", "P 0.01 -0.01 -4.18", "P 0.01 -0.01 4.18"]}}, "run_times": ["r²SCAN relaxation of the host alone in the dipole's cell, with a search for lower electronic states, in our DFT code (576 atoms): 53 s on one H200.", "a search of a defect's sites and shapes, with the learned potential PET-MAD, 2 runs (576 atoms): 176 to 249 s each on 16 vCPUs (AMD EPYC).", "r²SCAN relaxation of the defect in the dipole's cell, with a search for lower electronic states, in our DFT code, 21 runs (576 atoms): 49 to 140 s each on one H100.", "relaxations with a learned potential, and not DFT, 8 runs (576 atoms): 2 to 13 s each on one shared H100.", "r²SCAN relaxation of the host after the guest has left, in the dipole's cell, with a search for lower electronic states, in our DFT code, 5 runs (576 atoms): 56 to 74 s each on one H100.", "HSE06 single point of the defect in the dipole's cell, with a search for lower electronic states, in our DFT code, 2 runs (576 atoms): 126 s each on one H100.", "HSE06 single point of the host alone in the dipole's cell, with a search for lower electronic states, in our DFT code (576 atoms): 116 s on one H100.", "r²SCAN relaxation of carriers that the clean core traps, in the dipole's cell, with a search for lower electronic states, in our DFT code (576 atoms): 379 s on one H200.", "HSE06 single point of carriers that the clean core traps, in the dipole's cell, with a search for lower electronic states, in our DFT code (576 atoms): 240 s on one H200.", "r²SCAN relaxation of carriers that the clean core traps, in the dipole's cell, with a search for lower electronic states, in our DFT code, 7 runs (576 atoms): 55 to 415 s each on one H100.", "HSE06 single point of carriers that the clean core traps, in the dipole's cell, with a search for lower electronic states, in our DFT code, 2 runs (576 atoms): 127 to 142 s each on one H100.", "dielectric-dependent r²SCAN hybrid single point of the defect in the dipole's cell, with a search for lower electronic states, in our DFT code (576 atoms): 160 s on one H100.", "dielectric-dependent r²SCAN hybrid single point of the host alone in the dipole's cell, with a search for lower electronic states, in our DFT code (576 atoms): 153 s on one H100.", "r²SCAN relaxation of the host alone in the perfect supercell, with a search for lower electronic states, in our DFT code (576 atoms): 46 s on one H100.", "r²SCAN relaxation of the defect in the perfect supercell, with a search for lower electronic states, in our DFT code, 4 runs (576 atoms): 49 to 61 s each on one H100.", "HSE06 single point of the defect in the perfect supercell, with a search for lower electronic states, in our DFT code (576 atoms): 126 s on one H100.", "HSE06 single point of the host alone in the perfect supercell, with a search for lower electronic states, in our DFT code (576 atoms): 111 s on one H200.", "dielectric-dependent r²SCAN hybrid single point of the defect in the perfect supercell, with a search for lower electronic states, in our DFT code (576 atoms): 163 s on one H100.", "dielectric-dependent r²SCAN hybrid single point of the host alone in the perfect supercell, with a search for lower electronic states, in our DFT code (576 atoms): 148 s on one H200."]}